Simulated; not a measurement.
{"film": "amorphous In–Ga oxide (In:Ga = 1:5)", "defect": "an oxygen vacancy", "method": "Plane-wave PAW DFT in VASP 6.6.1, with the potentials In_d, Ga_d_GW, Zn, O and H, at 450 eV, in a periodic amorphous cell of about 72 metal atoms, made self-consistent at the one k-point (¼, ¼, ¼). Each run begins with a rough one in PBEsol, which in a charged cell gives a BRMIX warning, as it starts from neutral atoms. Every run is a single point at a structure that r²SCAN relaxed in our DFT code, in a cell that a learned potential had quenched. A defect's structure is a minimum from a search about one site. It needn't be the lowest there, nor its charge the stable one. The cell has one defect for about 100 O, and a uniform background cancels any charge. Its O are matched to the perfect film's by the least movement, which also names any vacant site, and a distance from the defect is from the nearest of that site and its H. r²SCAN and LAK are meta-GGAs, and HSE06 is a screened hybrid. A quadrupole coupling, as NMR sees it, is C_Q = eQV_zz/h, where V_zz is the largest principal value in size of the electric field gradient at the nucleus, with the atoms at rest and no spin. η is that tensor's asymmetry, from 0 to 1, and near 1 the sign of C_Q means little. Q is 2.85783 for ²H, −25.58 for ¹⁷O, 772 for ¹¹⁵In, 107 for ⁷¹Ga and 122 for ⁶⁷Zn, in mb (Pyykkö, Mol. Phys. 116, 1328, 2018), the last good to 8%. The cores are frozen, so their polarisation is left out. The atoms described are any H, any hydroxyl's O, the nearest metal to any H on metal and, where electrons are trapped, the nearby metal or pair of metals whose spheres gain most s electrons in r²SCAN. Beside an H, those must also match the metals that hold the electrons in our DFT code. If that leaves no O or no metal, the most changed one is added, which is that within 4 Å whose 1s level the defect moves most, up or down. In, Ga and Zn count as bonded to O within 2.65, 2.35 and 2.5 Å, and to H within 2.45, 2.2 and 2.25, and H to O within 1.3. Sites with no such form, which can be most of them, give no value. Two sites that lead to one form count once, and a quantity is over those that have it in all its methods.", "film's_making": "The film is modelled by 8 cubic, periodic and stoichiometric cells of 180 atoms, with no surface and no hydrogen of their own. A learned potential cooled each from a melt, at 10 K/ps from 1,900 to 700 K, at no pressure. r²SCAN relaxed the cells to zero pressure, though a cube keeps a shear stress of about 1 GPa, and aged them: it put a vacancy (neutral, and +2) or a proton at each O, or a hydride beside each metal atom, relaxed, undid that and relaxed again, and kept any form that was over 0.04 eV lower with no O–O or metal–metal bond. A wider search can still find lower ones. A sputtered or ALD film isn't made so, and its structure may differ.", "known_errors": "Against PySCF's r²SCAN with all electrons in 11 small molecules, the gradients at In, Ga and Zn were on average 10 to 12% too small with the usual potentials, and 2 to 4% with semicore ones, which free the next s and p shells. With either they were about 4% too small at O, and 3% too large at H. In four cells of amorphous InGaZnO₄, semicore potentials raised In's by 10%, Ga's by 9% and Zn's by 4%. No value here is corrected for that. In five defects' cells with the usual potentials, a cutoff of 600 eV or four k-points moved an element's in r²SCAN by under 1% on average. No larger cell was tried, and no second code has repeated a film.", "lab_check": "Against seven measured couplings of Zn, Ga and O in crystalline oxides and hydroxides, r²SCAN's median miss was 20%, which misses our bar of 15%, LAK's 20% and HSE06's 18%. r²SCAN's were 20 to 26% too small at three Ga, 43% at the one Zn, and up to 17% too large at three O. With semicore potentials, which we tried afterwards, its median miss was 18%. We found none at In or H, or in a film.", "summary_of": "Quadrupole couplings", "density_g/cm³": 5.5, "cells": 8, "the size of ¹¹⁵In's C_Q at a metal with a share of the trapped electrons at charge 0, in MHz": {"values": 11, "how_many_of_those_are_of_a_form_that": {"leaves a lasting rearrangement of the film": 1}, "mean": {"r²SCAN": 294, "LAK": 300, "HSE06": 312}, "standard_deviation": {"r²SCAN": 68, "LAK": 66, "HSE06": 70}, "least": {"r²SCAN": 185, "LAK": 199, "HSE06": 201}, "most": {"r²SCAN": 395, "LAK": 404, "HSE06": 419}, "mean_by_the_atom's_neighbours,_or_for_a_hydroxyl's_H_by_its_O's": {"4 O (7 values)": {"r²SCAN": 293, "LAK": 300, "HSE06": 312}, "5 O (3 values)": {"r²SCAN": 291, "LAK": 296, "HSE06": 308}}}, "the size of ¹¹⁵In's C_Q at the most changed metal within 4 Å at charge +2, in MHz": {"values": 6, "how_many_of_those_are_of_a_form_that": {"leaves a lasting rearrangement of the film": 5, "lies over another that a wider search found at its site": 1, "relaxes to another structure in HSE06": 2}, "mean": {"r²SCAN": 258, "LAK": 254, "HSE06": 270}, "standard_deviation": {"r²SCAN": 88, "LAK": 86, "HSE06": 91}, "least": {"r²SCAN": 166, "LAK": 164, "HSE06": 174}, "most": {"r²SCAN": 372, "LAK": 366, "HSE06": 388}}, "the size of ¹⁷O's C_Q at the most changed O within 4 Å at charge +2, in MHz": {"values": 38, "how_many_of_those_are_of_a_form_that": {"lies over another that a wider search found at its site": 9, "leaves a lasting rearrangement of the film": 20, "relaxes to another structure in HSE06": 2}, "mean": {"r²SCAN": 5.26, "LAK": 4.96, "HSE06": 5.42}, "standard_deviation": {"r²SCAN": 1.25, "LAK": 1.17, "HSE06": 1.29}, "least": {"r²SCAN": 2.36, "LAK": 2.24, "HSE06": 2.5}, "most": {"r²SCAN": 7.53, "LAK": 7.16, "HSE06": 7.73}, "mean_by_the_atom's_neighbours,_or_for_a_hydroxyl's_H_by_its_O's": {"Ga2 (4 values)": {"r²SCAN": 5.25, "LAK": 4.89, "HSE06": 5.46}, "Ga3 (20 values)": {"r²SCAN": 5.57, "LAK": 5.25, "HSE06": 5.73}, "In2Ga2 (4 values)": {"r²SCAN": 3.84, "LAK": 3.71, "HSE06": 3.92}, "InGa2 (6 values)": {"r²SCAN": 5.96, "LAK": 5.61, "HSE06": 6.17}}}, "the size of ¹⁷O's C_Q at the most changed O within 4 Å at charge 0, in MHz": {"values": 32, "how_many_of_those_are_of_a_form_that": {"leaves a lasting rearrangement of the film": 6}, "mean": {"r²SCAN": 5.06, "LAK": 4.76, "HSE06": 5.23}, "standard_deviation": {"r²SCAN": 0.92, "LAK": 0.85, "HSE06": 0.95}, "least": {"r²SCAN": 2.9, "LAK": 2.74, "HSE06": 2.99}, "most": {"r²SCAN": 6.51, "LAK": 6.03, "HSE06": 6.73}, "mean_by_the_atom's_neighbours,_or_for_a_hydroxyl's_H_by_its_O's": {"Ga2 (4 values)": {"r²SCAN": 5.12, "LAK": 4.81, "HSE06": 5.32}, "Ga3 (15 values)": {"r²SCAN": 5.41, "LAK": 5.09, "HSE06": 5.57}, "InGa2 (11 values)": {"r²SCAN": 4.88, "LAK": 4.58, "HSE06": 5.05}}}, "the size of ⁷¹Ga's C_Q at a metal with a share of the trapped electrons at charge 0, in MHz": {"values": 50, "how_many_of_those_are_of_a_form_that": {"leaves a lasting rearrangement of the film": 11}, "mean": {"r²SCAN": 22.0, "LAK": 23.1, "HSE06": 22.9}, "standard_deviation": {"r²SCAN": 6.0, "LAK": 6.0, "HSE06": 6.2}, "least": {"r²SCAN": 9.2, "LAK": 9.6, "HSE06": 9.7}, "most": {"r²SCAN": 35.3, "LAK": 36.1, "HSE06": 37.0}, "mean_by_the_atom's_neighbours,_or_for_a_hydroxyl's_H_by_its_O's": {"3 O (40 values)": {"r²SCAN": 22.5, "LAK": 23.6, "HSE06": 23.4}, "4 O (10 values)": {"r²SCAN": 20.3, "LAK": 21.3, "HSE06": 21.1}}}, "the size of ⁷¹Ga's C_Q at the most changed metal within 4 Å at charge +2, in MHz": {"values": 32, "how_many_of_those_are_of_a_form_that": {"lies over another that a wider search found at its site": 8, "leaves a lasting rearrangement of the film": 15}, "mean": {"r²SCAN": 24.8, "LAK": 24.8, "HSE06": 25.7}, "standard_deviation": {"r²SCAN": 8.1, "LAK": 8.1, "HSE06": 8.4}, "least": {"r²SCAN": 10.5, "LAK": 10.6, "HSE06": 11.0}, "most": {"r²SCAN": 47.3, "LAK": 47.4, "HSE06": 49.0}, "mean_by_the_atom's_neighbours,_or_for_a_hydroxyl's_H_by_its_O's": {"4 O (28 values)": {"r²SCAN": 25.4, "LAK": 25.4, "HSE06": 26.3}, "5 O (4 values)": {"r²SCAN": 20.8, "LAK": 20.9, "HSE06": 21.6}}}}